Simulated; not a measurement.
{"formula": "CaSiN2", "space_group": "I-42d", "property": "elastic stiffness", "method": {"name": "r²SCAN, from the stresses under strains of about 1% with the atoms relaxed, at 0 K", "program": "dft", "known_error": "In our tests of r²SCAN on semiconductors and insulators without moments, the bulk modulus was typically 6% from the measured one (167 crystals), and the shear modulus 4%, mostly too high (57)."}, "notes": ["The constants are the independent ones, in Voigt's notation, with x along a and y in the plane of a and b.", "The first three moduli are a polycrystal's, as Hill's means of Reuss's and Voigt's bounds, and they give the sound speeds and the Debye temperature. The hydrostatic bulk modulus is a single crystal's, in the limit of zero pressure. The minimum conductivity is Cahill's estimate of what vibrations alone would carry in the same solid fully disordered, at high temperature, and isn't the crystal's.", "An elastically stable crystal can still have unstable vibrations.", "The remaining notes are on the crystal's structure and ground state.", "The gap in r²SCAN is typically 20 to 30% too narrow, by our tests."], "structure": {"cell": {"a": 5.23, "c": 7.008}, "sites": [["Ca", "4a", 0, 0, 0], ["Si", "4b", 0, 0, 0.5], ["N", "8d", 0.3534, 0.25, 0.125]], "relaxed_in": "r²SCAN", "starting_structure": "a calculated one from the Open Quantum Materials Database"}, "values": {"bulk_modulus_GPa": 150, "shear_modulus_GPa": 83.8, "young_modulus_GPa": 212, "poisson_ratio": 0.26, "elastically_stable": true, "elastic_constants_GPa": {"C11": 358, "C12": 70.7, "C13": 115, "C33": 145, "C44": 119, "C66": 53.9}, "density_g_per_cm3": 3.33, "hydrostatic_bulk_modulus_GPa": 138, "bulk_modulus_bounds_GPa": [138, 162], "shear_modulus_bounds_GPa": [71.8, 95.8], "universal_anisotropy_index": 1.8, "bulk_over_shear_modulus": 1.79, "young_moduli_along_x_y_z_GPa": [265, 265, 83.2], "linear_compressibilities_along_x_y_z_per_TPa": [0.84, 0.84, 5.58], "longitudinal_sound_speed_km_per_s": 8.86, "transverse_sound_speed_km_per_s": 5.02, "mean_sound_speed_km_per_s": 5.58, "debye_temperature_K": 726, "minimum_lattice_thermal_conductivity_W_per_m_K": 2.0}, "ground_state": {"method": "r²SCAN", "program": "dft", "energy_above_hull_meV_per_atom": 17, "magnetic_order": "none"}, "notes_on_the_results": {"notes": ["The remaining notes are on the crystal's structure and ground state.", "The crystal lies 17 meV per atom above another structure of this formula, one from our own calculations in space group P2_12_12_1."]}, "run_times": {"this_property": ["r²SCAN relaxation in a fixed cell for the elastic constants (8 atoms, 192 k-points, 5 steps): 9 s on 16 vCPUs (AMD EPYC).", "r²SCAN relaxation in a fixed cell for the elastic constants, 4 runs (8 atoms, 192 k-points): from 8 s (1 step) to 20 s (5 steps) on 4 vCPUs (AMD EPYC), summing to 58 s.", "Together these used 6.3 vCPU-minutes."]}}